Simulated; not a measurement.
{"formula": "Sr2LaMn2O7", "space_group": "I4mm", "property": "band gap", "method": {"name": "HSE06, without phonons or spin–orbit coupling", "program": "dft", "known_error": "In our tests HSE06 and r²SCAN disagreed on which magnets are half-metals, as on Co₂MnSi and Co₂FeSi, and we have no test of one spin's gap against measurement."}, "notes": ["HSE06 exaggerates a metal's splitting of the spins, and can make a half-metal of one that really has no such gap, or no moments.", "The calculation keeps the crystal's symmetry, so it could miss a gap that needs orbitals or charges to order, or atoms to pair.", "The remaining notes are on the crystal's structure and ground state.", "r²SCAN+U can choose the wrong magnetic order, or give one to a crystal that really has none."], "caution": "The crystal's structure or ground state is in some doubt; see the notes after the results.", "values": {"band_gap_eV": 0.0, "gap_of_one_spin_eV": 3.97, "sizes_of_the_largest_moments_within_atomic_spheres_μB": {"Mn": 3.11}}, "measured": ["Measured on LaSr2Mn2O7 (bilayer Ruddlesden-Popper, tetragonal, type-A AFM, I4/mmm): ordered moment 2.63 μB (for Mn, 20 K, single crystal neutron diffraction)."], "structure": {"cell": {"a": 3.878, "c": 20}, "sites": [["Sr", "2a", 0, 0, 0], ["Sr", "2a", 0, 0, 0.176], ["La", "2a", 0, 0, 0.3636], ["Mn", "2a", 0, 0, 0.5827], ["Mn", "2a", 0, 0, 0.7754], ["O", "2a", 0, 0, 0.4811], ["O", "2a", 0, 0, 0.681], ["O", "2a", 0, 0, 0.8758], ["O", "4b", 0, 0.5, 0.0834], ["O", "4b", 0, 0.5, 0.2813]], "relaxed_in": "r²SCAN+U (U = 1.7 eV on Mn)", "starting_structure": "a calculated one from the Alexandria database"}, "ground_state": {"method": "r²SCAN+U", "program": "dft", "energy_above_hull_meV_per_atom": 21, "band_gap_eV": 0.0, "magnetic_order": "ferromagnetic", "kind_of_order_is_decided_in_this_method": false}, "notes_on_the_results": {"notes": ["It is a half-metal in HSE06: the minority spin has a gap of 3.97 eV, with the Fermi level about 2.0 eV above the gap's lower edge.", "In r²SCAN+U it is a half-metal too.", "The remaining notes are on the crystal's structure and ground state.", "The crystal lies 21 meV per atom above another structure of this formula, one from the Materials Project in space group I4/mmm.", "The magnetic order is undecided, since the lowest states are too close to rank with confidence.", "The Mn ions lie on a symmetry axis and, by a rough count from the net moment, may have their d level partly filled, and no run started from a Jahn–Teller distortion that alternates from ion to ion. So r²SCAN+U could have missed a gap that needs such a distortion, or an order of the orbitals or charges.", "The crystal comes out as a metal with its U, which suits insulators: a U favours moments, and an order of charges or orbitals that would open a gap can be missed."]}, "run_times": {"this_property": ["HSE06 single point with band energies, 2 runs (12 atoms, 147 k-points, bands at 5 k-points, spin-polarised): 60 s to 1.8 min each on 16 vCPUs.", "PBEsol+U single point, 6 runs (12 atoms, 25 k-points, spin-polarised): 4 to 17 s each on 4 vCPUs, summing to 67 s.", "PBEsol+U search for the lowest filling of the orbitals (12 atoms, 25 k-points, spin-polarised, light settings): 74 s on 4 vCPUs (Intel Xeon).", "Together these used 55 vCPU-minutes."]}}